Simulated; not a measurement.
{"material": "amorphous SiO₂/largely crystalline HfO₂ with an oxide layer of 75% Ge and 25% Zr", "family": "dipole layers between amorphous silica and largely crystalline hafnia", "design": {"dopant": "Zr", "codopant": "Ge", "share": 75}, "added_cations_1e14_per_cm2": {"Ge": 5.44, "Zr": 1.81}, "method": "Learned potentials made this structure. NEP89 quenched the two films, and PET-MAD relaxed them, and then, with every mass set to 25 u, melted the middle of the stack at 5000 K, held it at 3200 K for 4.5 ps, cooled it to 1400 K in 9 ps and then to 100 K, and relaxed it. r²SCAN at 500 eV (PAW, Γ point, dipole correction) then relaxed it for up to 12 steps, towards 0.12 eV/Å. Atoms tagged 0 stayed where the potentials put them, and those tagged 2 moved as one body. The undoped stacks' and crystalline oxides' values were calculated beforehand in the DFT code, with the same PAW files. A threshold shift is the vacuum step of a blank, which is the same stack with a layer of HfO₂, less this stack's.", "check_against_measurements": "This method missed its check: for six elements, differences between mean shifts were 0.32 V off, where 0.25 was allowed and predicting no change gives 0.44. That supports a large change's direction, and not its size. The other quantities are unchecked. No measured shift was compared for Ge. No measured shift was compared for Zr.", "limits": "There is no silicon channel, gate metal or fixed charge, and the layer was put at the interface by hand. The potentials have no explicit long-range electrostatics. PET-MAD's energies favour large dipoles more than r²SCAN's do, so it probably exaggerates differences between layers. The slab's free faces can set its gap. The melt's height is fixed by an assumed volume for each oxide, which the added thickness mostly repeats.", "note": "This is one small glass. Its step scatters from glass to glass by 0.6 to 1.2 V, depending on the layer, so only the mean of many is a prediction. A state's shares are as the DFT code divides it among the atoms, and another division would give other shares.", "zero_of_the_shifts": "The blank only adds HfO₂ to HfO₂, which should shift nothing, yet its vacuum step lies 0.26 ± 0.05 V from that of the stack with no layer, for an unknown cause. So the zero of these shifts is unsure by about that much, and those from the blank were mostly more negative than the measured ones. This layer's mean shift is negative from the blank and positive from the stack with no layer, so the calculation doesn't show which way it moves a threshold.", "threshold_shift_of_all_cells_V": {"mean": -0.076, "standard_error": 0.07, "cells": 124, "mean_from_the_stack_with_no_layer": 0.179}, "r2SCAN": {"vacuum_step_hafnia_less_silica_eV": -1.207, "slab_gap_eV": 4.049, "highest_filled_state_shares": {"O": 0.95, "Si": 0.0, "Hf": 0.05, "Zr": 0.0, "Ge": 0.0}, "lowest_empty_state_shares": {"O": 0.46, "Si": 0.01, "Hf": 0.47, "Zr": 0.02, "Ge": 0.04}, "threshold_shift_V": -0.651, "largest_force_left_eV_per_angstrom": 0.067, "dopants": {"Ge": {"effective_coordination_number": 3.97, "oxygen_bond_angstrom": 1.749, "share_of_its_oxygens_on_Si": 0.36, "share_of_its_oxygens_on_Hf": 0.5}, "Zr": {"effective_coordination_number": 5.38, "oxygen_bond_angstrom": 2.093, "share_of_its_oxygens_on_Si": 0.0, "share_of_its_oxygens_on_Hf": 0.92}}, "Si_O_Si_bridges": 44, "oxygens_on_one_Si": 8, "O_O_bonds": 0}, "structure_from_the_learned_potentials": {"cell_angstrom": [10.5, 10.5, 29.0], "elements": "O O Si O Si O O O O O Si Si O O O O O O O Si O O Si O O O O O Si O O O O Si O Si O Si O O Si O O O Si O O O Si O Si Si Si Si Si O O O O O O O O O Si Si Si Si O Si O Si Hf O O O Hf Hf O O O O O O Hf Hf O O O O O O O O O O O O O O O Hf Hf O O Hf Hf O O Hf Hf O O O Hf O O Hf Hf Hf O Hf O O O O O Hf O O Hf Hf O Hf O O O O Hf Hf O O Hf Hf O O O O O Zr Ge O O Ge Ge O O Ge O O O Ge Zr O O O O Ge", "tags": "000100110111100000111011001101010000010101100100101111111100111110000000112212212121222121111221222222112111122221221122112121122211211112121112111111111111111111111111", "positions_angstrom": [[3.497, 2.172, 6.178], [4.709, 10.22, 8.505], [0.591, 2.062, 8.54], [7.488, 2.603, 9.114], [2.102, 1.363, 6.188], [1.678, 7.81, 5.08], [0.654, 2.313, 10.116], [3.057, 3.548, 11.382], [9.574, 1.588, 8.196], [8.553, 0.659, 10.567], [6.779, 3.929, 9.615], [0.454, 5.89, 11.684], [5.338, 3.677, 10.273], [1.025, 2.388, 5.523], [9.637, 4.157, 6.271], [4.038, 8.484, 5.732], [7.383, 0.137, 8.147], [5.687, 0.768, 6.338], [4.815, 8.131, 10.724], [4.298, 4.514, 11.146], [0.147, 6.08, 10.089], [10.448, 8.305, 8.813], [4.539, 1.022, 9.443], [7.601, 4.501, 10.912], [1.365, 6.654, 7.461], [8.922, 6.267, 7.892], [8.391, 7.39, 10.255], [2.36, 7.88, 9.728], [2.509, 8.99, 5.838], [8.285, 8.722, 12.578], [2.26, 10.498, 5.313], [3.159, 1.16, 10.274], [4.19, 7.248, 8.109], [8.236, 1.189, 9.015], [9.948, 6.637, 5.546], [6.011, 10.142, 7.48], [7.526, 5.428, 5.851], [3.868, 7.285, 9.703], [5.747, 3.474, 6.253], [5.668, 9.844, 12.601], [4.978, 2.168, 6.793], [9.652, 6.485, 12.441], [7.003, 1.666, 12.519], [4.911, 2.234, 8.436], [9.001, 5.64, 6.4], [7.042, 6.554, 12.449], [5.216, 6.1, 6.213], [1.629, 1.094, 7.737], [0.448, 2.79, 11.645], [0.963, 3.523, 7.9], [4.635, 8.655, 12.257], [9.567, 6.979, 9.215], [5.65, 0.891, 12.147], [3.002, 1.958, 11.704], [8.345, 7.28, 11.88], [3.829, 5.796, 10.309], [5.076, 4.766, 12.551], [1.547, 1.832, 12.402], [6.573, 4.87, 8.306], [2.074, 9.091, 7.391], [9.073, 0.499, 13.464], [5.703, 0.877, 10.533], [9.436, 2.568, 12.098], [4.261, 1.563, 12.632], [8.521, 1.251, 12.11], [6.244, 4.941, 6.699], [4.938, 7.596, 6.741], [1.471, 7.997, 8.386], [6.199, 8.6, 7.013], [1.042, 6.544, 5.862], [1.518, 5.007, 5.578], [0.704, 3.779, 6.298], [10.08, 6.371, 19.193], [5.289, 2.03, 17.613], [6.327, 6.549, 22.104], [9.827, 4.026, 21.915], [2.925, 9.48, 19.797], [8.077, 5.433, 22.397], [8.072, 9.313, 23.85], [8.047, 10.308, 20.345], [6.327, 4.024, 21.913], [1.141, 5.447, 20.226], [2.826, 6.548, 22.106], [10.134, 4.363, 18.162], [4.576, 5.434, 22.396], [1.075, 0.186, 22.382], [8.08, 6.874, 23.917], [7.507, 2.662, 19.789], [9.826, 1.305, 22.096], [5.287, 9.576, 15.566], [8.595, 8.151, 19.087], [2.31, 3.668, 17.8], [8.654, 5.303, 20.131], [4.574, 9.314, 23.854], [4.576, 6.873, 23.92], [4.265, 3.089, 19.66], [6.324, 9.277, 21.901], [4.575, 4.06, 23.866], [9.827, 6.551, 22.095], [4.574, 1.618, 23.911], [9.827, 9.28, 21.899], [6.327, 8.023, 23.487], [8.24, 8.111, 16.791], [4.399, 0.274, 20.291], [2.826, 9.274, 21.9], [9.498, 1.063, 16.897], [9.394, 3.3, 19.863], [6.214, 10.481, 18.502], [0.41, 2.255, 16.271], [1.075, 5.434, 22.395], [9.827, 8.021, 23.482], [1.077, 4.06, 23.867], [1.076, 1.617, 23.913], [0.781, 8.085, 19.26], [2.826, 8.023, 23.487], [2.825, 1.3, 22.095], [4.368, 5.505, 18.617], [2.661, 5.893, 15.316], [9.826, 2.767, 23.494], [6.326, 2.766, 23.493], [0.683, 4.343, 11.959], [9.926, 9.81, 19.6], [8.075, 4.06, 23.869], [4.824, 7.565, 13.438], [2.824, 4.024, 21.911], [10.472, 9.835, 17.55], [5.746, 1.95, 14.97], [4.574, 0.184, 22.381], [1.071, 6.872, 23.917], [6.326, 1.301, 22.098], [6.199, 0.614, 16.417], [2.337, 3.79, 19.836], [8.076, 1.618, 23.915], [4.308, 7.309, 17.912], [6.369, 7.826, 17.836], [0.85, 2.684, 20.154], [4.522, 6.906, 15.91], [1.075, 9.312, 23.853], [1.081, 8.249, 16.914], [8.076, 0.187, 22.381], [4.566, 8.165, 19.773], [1.948, 7.924, 14.881], [5.773, 1.774, 19.583], [2.826, 2.766, 23.491], [3.106, 9.178, 12.434], [7.92, 2.154, 16.248], [1.743, 6.624, 12.44], [3.676, 4.295, 15.605], [9.955, 6.993, 17.204], [6.619, 8.928, 19.641], [6.847, 3.272, 15.305], [7.237, 7.502, 15.21], [0.939, 4.931, 15.543], [5.579, 7.953, 14.988], [1.814, 8.266, 13.146], [6.29, 4.412, 16.485], [0.467, 9.221, 12.705], [0.799, 3.832, 16.876], [1.214, 10.488, 20.275], [7.546, 4.091, 13.903], [9.806, 8.725, 15.263], [6.84, 4.838, 12.503], [4.524, 3.924, 17.363], [7.979, 10.086, 16.573], [9.54, 1.348, 18.798], [2.88, 9.001, 17.83], [2.325, 6.593, 17.153], [9.508, 9.322, 13.663]]}, "structure_after_r2SCAN": {"cell_angstrom": [10.5, 10.5, 29.0], "elements": "O O Si O Si O O O O O Si Si O O O O O O O Si O O Si O O O O O Si O O O O Si O Si O Si O O Si O O O Si O O O Si O Si Si Si Si Si O O O O O O O O O Si Si Si Si O Si O Si Hf O O O Hf Hf O O O O O O Hf Hf O O O O O O O O O O O O O O O Hf Hf O O Hf Hf O O Hf Hf O O O Hf O O Hf Hf Hf O Hf O O O O O Hf O O Hf Hf O Hf O O O O Hf Hf O O Hf Hf O O O O O Zr Ge O O Ge Ge O O Ge O O O Ge Zr O O O O Ge", "tags": "000100110111100000111011001101010000010101100100101111111100111110000000112212212121222121111221222222112111122221221122112121122211211112121112111111111111111111111111", "positions_angstrom": [[3.497, 2.172, 6.178], [4.709, 10.22, 8.505], [0.591, 2.062, 8.54], [7.479, 2.601, 9.113], [2.102, 1.363, 6.188], [1.678, 7.81, 5.08], [0.631, 2.348, 10.112], [3.0, 3.574, 11.302], [9.574, 1.588, 8.196], [8.543, 0.665, 10.559], [6.764, 3.926, 9.612], [0.352, 5.912, 11.707], [5.308, 3.698, 10.244], [1.025, 2.388, 5.523], [9.637, 4.157, 6.271], [4.038, 8.484, 5.732], [7.383, 0.137, 8.147], [5.687, 0.768, 6.338], [4.817, 8.221, 10.634], [4.267, 4.521, 11.129], [0.102, 6.096, 10.106], [10.448, 8.305, 8.813], [4.517, 1.023, 9.432], [7.581, 4.494, 10.909], [1.365, 6.654, 7.461], [8.922, 6.267, 7.892], [8.332, 7.414, 10.181], [2.349, 7.875, 9.728], [2.509, 8.99, 5.838], [8.147, 8.768, 12.458], [2.26, 10.498, 5.313], [3.119, 1.174, 10.229], [4.19, 7.248, 8.109], [8.236, 1.189, 9.015], [9.948, 6.637, 5.546], [6.011, 10.142, 7.48], [7.526, 5.428, 5.851], [3.866, 7.308, 9.69], [5.747, 3.474, 6.253], [5.581, 9.889, 12.592], [4.978, 2.168, 6.793], [9.519, 6.513, 12.405], [6.965, 1.712, 12.477], [4.911, 2.234, 8.436], [9.001, 5.64, 6.4], [6.898, 6.592, 12.311], [5.216, 6.1, 6.213], [1.629, 1.094, 7.737], [0.408, 2.824, 11.641], [0.963, 3.523, 7.9], [4.545, 8.735, 12.15], [9.548, 6.995, 9.203], [5.598, 0.94, 12.142], [2.945, 1.988, 11.649], [8.226, 7.311, 11.797], [3.834, 5.848, 10.35], [5.031, 4.721, 12.544], [1.508, 1.863, 12.385], [6.573, 4.87, 8.306], [2.074, 9.091, 7.391], [9.024, 0.531, 13.421], [5.667, 0.892, 10.53], [9.39, 2.611, 12.072], [4.196, 1.608, 12.575], [8.479, 1.298, 12.078], [6.244, 4.941, 6.699], [4.938, 7.596, 6.741], [1.471, 7.997, 8.386], [6.199, 8.6, 7.013], [1.042, 6.544, 5.862], [1.518, 5.007, 5.578], [0.704, 3.779, 6.298], [9.737, 6.514, 18.972], [4.922, 2.12, 17.327], [5.984, 6.699, 21.808], [9.484, 4.176, 21.618], [2.577, 9.614, 19.519], [7.733, 5.583, 22.1], [7.729, 9.462, 23.554], [7.704, 10.441, 20.059], [5.983, 4.174, 21.616], [0.806, 5.583, 19.945], [2.483, 6.698, 21.809], [9.792, 4.486, 17.882], [4.233, 5.584, 22.1], [0.732, 0.336, 22.086], [7.736, 7.024, 23.62], [7.193, 2.761, 19.517], [9.482, 1.455, 21.8], [4.982, 9.612, 15.374], [8.251, 8.276, 18.837], [1.941, 3.754, 17.504], [8.293, 5.43, 19.851], [4.23, 9.463, 23.558], [4.233, 7.023, 23.623], [3.922, 3.184, 19.367], [5.98, 9.426, 21.604], [4.231, 4.21, 23.569], [9.483, 6.701, 21.798], [4.231, 1.768, 23.614], [9.483, 9.429, 21.602], [5.984, 8.173, 23.19], [7.957, 8.207, 16.6], [4.078, 0.4, 19.992], [2.483, 9.424, 21.604], [9.214, 1.151, 16.618], [9.068, 3.424, 19.575], [5.921, 10.602, 18.216], [0.038, 2.413, 15.941], [0.732, 5.584, 22.099], [9.483, 8.171, 23.185], [0.734, 4.21, 23.571], [0.732, 1.767, 23.616], [0.452, 8.221, 19.045], [2.483, 8.172, 23.191], [2.482, 1.45, 21.798], [3.913, 5.577, 18.403], [2.347, 5.989, 14.998], [9.483, 2.917, 23.198], [5.982, 2.916, 23.196], [0.634, 4.376, 11.985], [9.592, 9.953, 19.333], [7.731, 4.209, 23.572], [4.611, 7.589, 13.28], [2.481, 4.174, 21.615], [10.134, 9.916, 17.294], [5.555, 2.045, 14.734], [4.231, 0.334, 22.084], [0.728, 7.022, 23.62], [5.982, 1.451, 21.802], [5.893, 0.676, 16.181], [2.014, 3.939, 19.541], [7.732, 1.767, 23.618], [3.938, 7.384, 17.695], [6.028, 7.928, 17.611], [0.529, 2.841, 19.887], [4.23, 6.921, 15.723], [0.731, 9.462, 23.556], [0.776, 8.328, 16.659], [7.732, 0.337, 22.085], [4.211, 8.286, 19.526], [1.813, 8.148, 14.718], [5.447, 1.897, 19.297], [2.482, 2.916, 23.194], [3.006, 9.277, 12.224], [7.603, 2.261, 16.182], [1.629, 6.653, 12.509], [3.336, 4.394, 15.327], [9.641, 7.075, 16.998], [6.268, 9.049, 19.383], [6.6, 3.372, 15.204], [6.976, 7.542, 15.031], [0.606, 5.084, 15.252], [5.314, 7.975, 14.858], [1.724, 8.4, 12.989], [5.944, 4.517, 16.315], [0.32, 9.23, 12.468], [0.438, 3.975, 16.581], [0.879, 10.637, 19.984], [7.475, 4.175, 13.891], [9.643, 8.705, 15.082], [6.783, 4.873, 12.467], [4.144, 4.009, 17.107], [7.694, 10.168, 16.232], [9.252, 1.462, 18.514], [2.552, 9.087, 17.575], [1.984, 6.68, 16.868], [9.404, 9.338, 13.501]]}, "run_times": ["melt and quench of 2 cells with the learned potential PET-MAD, 64 runs (168 atoms): 2,061 to 5,232 s each on 4 vCPUs (AMD EPYC, Intel Xeon).", "r²SCAN relaxation, 128 runs (168 atoms): 105 to 713 s each on 16 vCPUs (AMD EPYC, Intel Xeon).", "HSE06 single point, 3 runs (168 atoms): 410 to 518 s each on 16 vCPUs (AMD EPYC)."]}